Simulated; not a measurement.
{"material": "amorphous SiO₂/largely crystalline HfO₂ with an oxide layer of 50% La and 50% Na", "family": "dipole layers between amorphous silica and largely crystalline hafnia", "design": {"dopant": "Na", "codopant": "La", "share": 50}, "added_cations_1e14_per_cm2": {"La": 3.63, "Na": 3.63}, "method": "Learned potentials made this structure. NEP89 quenched the two films, and PET-MAD relaxed them, and then, with every mass set to 25 u, melted the middle of the stack at 5000 K, held it at 3200 K for 4.5 ps, cooled it to 1400 K in 9 ps and then to 100 K, and relaxed it. r²SCAN in our DFT code at 500 eV (PAW, Γ point, dipole correction) then relaxed it for up to 12 steps, towards 0.12 eV/Å. Atoms tagged 0 stayed where the potentials put them, and those tagged 2 moved as one body. The undoped stacks' and crystalline oxides' values were calculated beforehand in our DFT code, with the same PAW files. A threshold shift is the vacuum step of a blank, which is the same stack with a layer of HfO₂, less this stack's.", "check_against_measurements": {"summary": "This method missed its check against measured shifts twice. At first, against the stack with no layer, only three of La, Al, Y, Mg and Sc had the right sign, where four were asked. The blank was brought in after that, and Ti, Ta, Sr and three lanthanides were tried, the last with Y standing in for them in the melt. Differences between layers were then 0.32 V off (root mean square), where 0.25 was allowed and predicting no change gives 0.44. Against the blank, ten of the 11 shifts were too negative, and two of the three measured as positive weren't reproduced. The most negative shift was about twice the largest reported for it, and for the four new elements with negative measured shifts, differences were no better than predicting none. So the check supports a large change's direction, and not its size. Most measured doses are unknown, and two values are inferred from abstracts. The other elements, and the gap, thickness and energy, are unchecked.", "properties": {"threshold shift": {"bar": "missed, with differences between layers 0.32 V off, where 0.25 was allowed and predicting no change gives 0.44, and two of three measured positive shifts not reproduced", "least_change_taken_as_resolved": "0.75 V"}}}, "limits": "There is no silicon channel, gate metal or fixed charge, and the layer was put at the interface by hand. The potentials have no explicit long-range electrostatics. PET-MAD's energies favour large dipoles more than r²SCAN's do, so it probably exaggerates differences between layers. The slab's free faces can set its gap. The melt's height is fixed by an assumed volume for each oxide, which the added thickness mostly repeats.", "zero_of_the_shifts": "The blank only adds HfO₂ to HfO₂, which should shift nothing, yet its vacuum step lies 0.26 ± 0.05 V from that of the stack with no layer, for an unknown cause. So the zero of these shifts is unsure by about that much, and those from the blank were mostly more negative than the measured ones.", "cells": 125, "threshold_shift_V": {"mean": -1.167, "standard_error": 0.083}, "added_thickness_angstrom": {"mean": 2.212, "standard_error": 0.024}, "slab_gap_r2SCAN_plus_HSE06_opening_eV": {"mean": 4.765, "standard_error": 0.048}, "energy_per_cation_from_crystalline_oxide_eV": {"mean": -0.895, "standard_error": 0.033}, "single_cells_shifts_V": [0.29, -0.31, -1.22, -2.21, -2.32, 0.06, -3.4, -1.65, -1.15, -1.52, -1.34, -1.67, -1.36, -1.23, -0.93, -0.93, -1.02, -3.08, -0.99, -0.26, -2.01, -0.87, -1.53, -2.28, -1.03, -1.26, -3.35, -1.21, -1.86, -1.6, 0.76, -1.57, -1.81, -1.32, -0.1, -1.49, -1.77, -0.73, -0.73, -2.18, 0.03, -1.49, -2.16, -1.78, -2.08, -2.63, 0.25, -1.63, -1.36, -0.76, -1.97, -0.19, -1.59, -1.75, -0.9, -1.07, 0.65, -1.59, -0.6, -0.89, -0.65, 0.58, -1.46, -1.58, -0.97, 1.98, -0.87, -0.4, -1.39, -0.19, 0.42, 0.9, -1.02, -0.64, -2.7, -0.83, -1.9, -2.09, -1.27, -1.05, -0.92, -1.27, -1.41, -1.73, -1.1, -2.07, -0.69, -1.85, -0.12, -0.87, 0.16, 0.76, -1.75, -1.41, -1.99, -1.39, -2.19, -1.82, -1.53, -2.56, -0.07, -2.1, -1.17, -1.96, -0.49, 0.64, 0.29, -2.33, -1.82, -2.07, -1.03, -1.3, -0.38, -2.42, -1.14, -1.48, -0.84, -0.72, -2.74, -1.33, -0.87, -1.18, -0.61, 0.88, -1.09], "report": "Means over 125 cells, each ± its standard error. Of its oxygens, 45% also bind Si and 63% Hf. Its depths have a standard deviation of 1.8 Å.\nNa: effective coordination number 4.2, with Na–O bonds of 2.38 Å. Of its oxygens, 68% also bind Si and 41% Hf. Its depths have a standard deviation of 2.6 Å.\nAgainst the stack with no layer, Si–O–Si bridges change by −1.6 ± 0.2 a cell, and oxygens on just one Si by +3.4 ± 0.4. Against the blank, whose HfO₂ itself opens about two bridges, they change by +0.4 ± 0.2 and −0.6 ± 0.4.\nThickness added to the stack with no layer: +2.21 ± 0.02 Å. The melt was held 2.31 Å taller, by an assumed 31.8 Å³ for each added cation with its oxygen, so this thickness mostly repeats an input.\nGap of the whole slab: 4.77 ± 0.05 eV, against 5.09 in the blank. It is r²SCAN's mean of 3.77 eV, plus the 1.00 eV that HSE06 adds in 4 of the cells.\nIn r²SCAN the highest filled state lies 94% on O, with 36% in the two unmelted outer layers. In r²SCAN the lowest empty state lies 52% on O, 26% on Hf, 11% on Si, 7% on La, with 59% in the two unmelted outer layers. A state's shares are as our DFT code divides it among the atoms, and another division would give other shares.\nEnergy to take in a cation from La₂O₃ (space group 164, relaxed in r²SCAN in VASP) and Na₂O (space group 225, relaxed in r²SCAN in VASP): −0.90 ± 0.03 eV. It includes what the fast quench leaves in the glass.\nr²SCAN's root mean square force on the melted atoms was 0.27 eV/Å before it relaxed them. The largest force left in a cell has a median of 0.10 eV/Å, and is at most 1.10.", "run_times": ["melt and quench of 2 cells with the learned potential PET-MAD, 64 runs (160 atoms): 2,275 to 6,032 s each on 4 vCPUs (AMD EPYC, Intel Xeon).", "r²SCAN relaxation in our DFT code, 125 runs (160 atoms): 146 to 963 s each on 16 vCPUs (AMD EPYC, Intel Xeon).", "HSE06 single point in our DFT code, 4 runs (160 atoms): 442 to 851 s each on 16 vCPUs (AMD EPYC, Intel Xeon)."]}